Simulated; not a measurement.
{"formula": "Bi3O2(AsO4)2", "space_group": "P-1", "property": "band gap", "method": {"name": "HSE06, without phonons or spin–orbit coupling, but for the values that name the coupling", "program": "dft", "known_error": "We have no test on such magnets, and in our tests on 44 magnetic insulators of 3d metals HSE06 missed the measured gap by 0.7 eV on average."}, "notes": ["Whether the gap is direct is judged in the zone of the magnetic cell, which is twice as large as the crystal's primitive cell and folds its bands.", "That is with the moments along c, and is only an estimate, since a magnet's band edges may be other states in the two methods.", "The remaining notes are on the crystal's structure and ground state.", "r²SCAN can choose the wrong magnetic order, or give one to a crystal that really has none."], "values": {"band_gap_eV": 2.2, "gap_type": "direct", "least_direct_gap_eV": 2.2, "band_gap_with_spin_orbit_eV": 2.15, "sizes_of_the_largest_moments_within_atomic_spheres_μB": {"O": 0.76}}, "structure": {"cell": {"a": 7.031, "b": 7.247, "c": 9.486, "alpha": 110.26, "beta": 107.13, "gamma": 91.92}, "sites": [["Bi", "2i", 0.1989, 0.3307, 0.4255], ["Bi", "2i", 0.2225, 0.0848, 0.9689], ["Bi", "2i", 0.2725, 0.7496, 0.2], ["As", "2i", 0.2297, 0.4823, 0.8057], ["As", "2i", 0.3089, 0.8718, 0.5924], ["O", "2i", 0.0494, 0.4729, 0.6356], ["O", "2i", 0.1018, 0.9761, 0.1313], ["O", "2i", 0.1167, 0.8788, 0.6648], ["O", "2i", 0.1282, 0.3491, 0.8888], ["O", "2i", 0.1804, 0.3166, 0.1785], ["O", "2i", 0.2697, 0.9652, 0.4473], ["O", "2i", 0.3135, 0.7128, 0.9479], ["O", "2i", 0.3787, 0.6462, 0.5186], ["O", "2i", 0.4093, 0.3821, 0.7344], ["O", "2i", 0.5034, 0.0059, 0.7593]], "relaxed_in": "r²SCAN", "starting_structure": "a calculated one from the Materials Project"}, "ground_state": {"method": "r²SCAN", "program": "dft", "energy_above_hull_meV_per_atom": 61, "band_gap_eV": 1.07, "band_gap_with_spin_orbit_eV": 1.02, "magnetic_order": "antiferromagnetic"}, "notes_on_the_results": {"notes": ["The gap with spin–orbit coupling is HSE06's, less the 0.05 eV that the coupling takes from the gap in r²SCAN on this structure."]}, "run_times": {"this_property": ["HSE06 single point with band energies (60 atoms, 6 k-points, bands at 7 k-points, spin-polarised): 1.8 min on 32 vCPUs (AMD EPYC)."]}}